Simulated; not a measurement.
{"formula": "Zr5Mn", "space_group": "Cmmm", "property": "orbital make-up of the electronic states", "method": {"name": "r²SCAN, with Löwdin's projections of the states", "program": "our DFT code", "known_error": "In our tests on 61 crystals, our DFT code and VASP agreed within 0.05 eV on a centre and 1 point on a share nine times in ten, but another choice of orbitals often changes a share by 10 to 60% of itself, and typically moves a centre by 0.1 eV, or by 0.3 for an early metal's d and 0.7 for a metal's p."}, "notes": ["Our DFT code projects the states on free atoms' orbitals, made orthogonal by Löwdin's method, and our own script averages over energy, so counts and shares are approximate.", "A shell's centre is the mean energy of the middle 80% of its filled states, over all its element's atoms, and its marks are the means around their 10% and 90% points. Its count includes its share of the bonds, so a formally empty shell has one too.", "Energies are from the Fermi level, and states are counted down to −12 eV, or −17 for Zr 4d. A shell may have gaps between its marks, so its centre is a mean and needn't be a level. Weight in a distant band can pull a mark far out, and the centre too.", "Densities of states are of both spins, and are converged to about 5%, except beside narrow peaks and in dips. Those at the Fermi level are averaged over about 0.1 eV, so beside a steep edge they take in its tail.", "The rest of the states lies in shells that aren't named, such as most elements' outer s, or in no orbital, as between the atoms. Most metals' empty p shells aren't projected on, so their neighbours' counts and shares take in part of that weight."], "values": {"filled_shells": {"Zr 4d": {"electrons_per_atom": 3.1, "centre_eV": -1.59, "lower_mark_eV": -2.9, "upper_mark_eV": -0.4}, "Mn 3d": {"electrons_per_atom": 6.0, "centre_eV": -1.28, "lower_mark_eV": -2.4, "upper_mark_eV": -0.5}}, "states_at_the_fermi_level_per_eV_per_atom": 0.6, "mean_states_per_eV_per_atom_in_ranges_from_the_fermi_level": {"−1.5 to 0 eV": 1.42, "−0.3 to 0 eV": 0.79, "0 to 0.3 eV": 0.66, "0 to 1.5 eV": 1.19}, "shares_at_the_fermi_level_percent": {"Zr 4d": 75, "Mn 3d": 10, "the rest": 15}, "states_at_the_fermi_level_per_eV_per_atom_of_its_element": {"Zr 4d": 0.54, "Mn 3d": 0.36}}, "structure": {"cell": {"a": 4.963, "b": 15.427, "c": 3.3}, "sites": [["Zr", "2a", 0, 0, 0], ["Zr", "4i", 0, 0.3696, 0], ["Zr", "4j", 0, 0.1839, 0.5], ["Mn", "2c", 0.5, 0, 0.5]], "relaxed_in": "r²SCAN", "starting_structure": "a calculated one from the Alexandria database"}, "ground_state": {"method": "r²SCAN", "program": "our DFT code", "energy_above_hull_meV_per_atom": 114, "magnetic_order": "none"}, "notes_on_the_results": {"notes": ["Within 1.5 eV of the Fermi level the density of states, per eV and atom and averaged over about 0.1 eV, is highest (2.00) at −1.30 eV. It stays above half of that from −2.58 to −0.28 eV, which reaches beyond those 1.5 eV. Within 1.5 eV of the Fermi level it is lowest (0.58) at +0.05 eV."]}, "run_times": {"this_property": ["Our DFT code, r²SCAN single point with density of states (6 atoms, 704 k-points, 3,920-point k-mesh for the density of states): 27 s on 16 vCPUs (AMD EPYC)."]}}